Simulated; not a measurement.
{"formula": "NbMnGa", "space_group": "Imma", "property": "electric field gradients and quadrupole couplings", "method": {"name": "r²SCAN", "program": "dft", "known_error": "In our tests on 74 crystals, none a known magnet or with a U, 83 quadrupole couplings lay typically 10% from the measured ones, but small ones can be far off, and in four salts with nearly degenerate d orbitals Fe's Mössbauer splittings were mostly 1.6 to 3 times too large."}, "notes": ["The gradients are for atoms at rest. Vzz is the tensor's principal value of largest size. A coupling is the size of eQVzz/h, for the isotope's tabulated quadrupole moment Q (Stone, IAEA, INDC(NDS)-0833, 2021).", "The gradients are those of the magnetic state, whose order, uneven filling of the orbitals or slight distortion can give a site a gradient or an asymmetry that the structure's symmetry forbids. Where it makes a site's atoms differ, the largest is given. An NQR line leaves out the hyperfine field of that order, which would split it.", "The remaining notes are on the crystal's structure and ground state.", "r²SCAN can give a metal moments that are too large, or that the real one lacks, and can choose the wrong order.", "r²SCAN's large moments on Mn made several metals' volumes over 5% too large in our tests."], "caution": "Some of these results are doubtful; see the notes after them.", "values": {"sites": {"Nb": {"Vzz_1e21_V_per_m2": -1.11, "asymmetry": 0.66, "isotope": "93Nb", "quadrupole_coupling_size_MHz": 8.57, "highest_NQR_line_MHz": 1.38}, "Mn": {"Vzz_1e21_V_per_m2": 1.55, "asymmetry": 0.07, "isotope": "55Mn", "quadrupole_coupling_size_MHz": 12.3, "highest_NQR_line_MHz": 3.7}, "Ga": {"Vzz_1e21_V_per_m2": 5.31, "asymmetry": 0.67, "Vzz_axis": "at 70° to its shortest bond (to Mn)", "isotope": "69Ga", "quadrupole_coupling_size_MHz": 21.9, "highest_NQR_line_MHz": 11.8}}}, "structure": {"cell": {"a": 4.944, "b": 5.153, "c": 7.136}, "sites": [["Nb", "4e", 0, 0.25, 0.631], ["Mn", "4c", 0.25, 0.25, 0.25], ["Ga", "4a", 0, 0, 0]], "relaxed_in": "r²SCAN", "starting_structure": "a calculated one from the Alexandria database"}, "ground_state": {"method": "r²SCAN", "program": "dft", "energy_above_hull_meV_per_atom": 15, "magnetic_order": "antiferromagnetic"}, "notes_on_the_results": {"notes": ["By Löwdin's projections, Ga's p orbital along the axis of Vzz holds 0.76 electrons, and the two across it 0.97 each on average. These counts move charge from anions to cations, so they compare only between sites with like neighbours, and to about 0.03 electron. In our tests such counts followed large changes of a gradient, but not always those of about 10%.", "At Nb and Mn, a coarser mesh of k-points may change the gradient by up to a quarter, or by 0.04 × 10²¹ V/m² where it is small."]}, "run_times": {"this_property": ["r²SCAN single point with electric field gradients, 2 runs (12 atoms, spin-polarised): 20 s (480 k-points) and 38 s (1,080 k-points) on 16 vCPUs (AMD EPYC).", "r²SCAN single point (12 atoms, 480 k-points, spin-polarised): 27 s on 16 vCPUs (AMD EPYC).", "Together these used 23 vCPU-minutes."]}}